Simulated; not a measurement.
{"formula": "NaMgZnF6", "space_group": "P4_2nm", "property": "electric field gradients and quadrupole couplings", "method": {"name": "r²SCAN", "program": "dft", "known_error": "In our tests on 74 crystals, none a known magnet or with a U, 83 quadrupole couplings lay typically 10% from the measured ones, but small ones can be far off, and in four salts with nearly degenerate d orbitals Fe's Mössbauer splittings were mostly 1.6 to 3 times too large."}, "notes": ["The gradients are for atoms at rest. Vzz is the tensor's principal value of largest size. A coupling is the size of eQVzz/h, for the isotope's tabulated quadrupole moment Q (Stone, IAEA, INDC(NDS)-0833, 2021). A site's number counts its element's sites in the structure's order.", "The gradients are those of the magnetic state, whose order, uneven filling of the orbitals or slight distortion can give a site a gradient or an asymmetry that the structure's symmetry forbids. Where it makes a site's atoms differ, the largest is given. An NQR line leaves out the hyperfine field of that order, which would split it.", "The remaining notes are on the crystal's structure and ground state.", "Without a U, r²SCAN can turn an insulating oxide or halide with moments into a metal.", "r²SCAN can give a metal moments that are too large, or that the real one lacks, and can choose the wrong order."], "caution": "Some of these results are doubtful; see the notes after them.", "values": {"sites": {"Na": {"Vzz_1e21_V_per_m2": 0.44, "asymmetry": 0.38, "Vzz_axis": "at right angles to c", "isotope": "23Na", "quadrupole_coupling_size_MHz": 1.1, "highest_NQR_line_MHz": 0.562}, "Mg": {"Vzz_1e21_V_per_m2": -0.52, "asymmetry": 0.08, "isotope": "25Mg", "quadrupole_coupling_size_MHz": 2.51, "highest_NQR_line_MHz": 0.752}, "Zn": {"Vzz_1e21_V_per_m2": -4.39, "asymmetry": 0.53, "isotope": "67Zn", "quadrupole_coupling_size_MHz": 12.9, "highest_NQR_line_MHz": 3.7}, "F1": {"Vzz_1e21_V_per_m2": 13.2, "asymmetry": 0.29}, "F2": {"Vzz_1e21_V_per_m2": 13.5, "asymmetry": 0.27}, "F3": {"Vzz_1e21_V_per_m2": 11.9, "asymmetry": 0.37}}}, "structure": {"cell": {"a": 4.778, "c": 9.35}, "sites": [["Na", "2a", 0, 0, 0], ["Mg", "2a", 0, 0, 0.3291], ["Zn", "2a", 0, 0, 0.6677], ["F", "4c", 0.1767, 0.1767, 0.5033], ["F", "4c", 0.2034, 0.2034, 0.8144], ["F", "4c", 0.2093, 0.2093, 0.1816]], "relaxed_in": "r²SCAN", "starting_structure": "a calculated one from the Alexandria database"}, "ground_state": {"method": "r²SCAN", "program": "dft", "energy_above_hull_meV_per_atom": 68, "magnetic_order": "ferromagnetic"}, "notes_on_the_results": {"notes": ["At Mg, Zn, F1, F2 and F3, a coarser mesh of k-points may change the gradient by up to a quarter, or by 0.04 × 10²¹ V/m² where it is small."]}, "run_times": {"this_property": ["r²SCAN single point with electric field gradients, 2 runs (18 atoms, spin-polarised): 55 s (432 k-points) and 80 s (968 k-points) on 16 vCPUs (Intel Xeon)."]}}